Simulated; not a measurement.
{"formula": "HBO2", "space_group": "P2_1/c", "property": "Seebeck coefficient against doping and temperature", "of": {"carriers": "holes"}, "method": {"name": "Boltzmann equation at a constant relaxation time, on r²SCAN's bands with spin–orbit coupling and without rVV10", "program": "The DFT code and BoltzTraP2 26.3.1", "known_error": "In our only tests with gaps over 1 eV in r²SCAN, on three oxides and TiCoSb, whose gaps reach 2.2 eV, it fell short of all 14 measured coefficients, typically by a third. Our checks add no k-points between the lines that a note describes, so a value can occasionally be off by several times what they show, above all where many bands cross near an edge, as in a supercell."}, "notes": ["Each mass is that of one parabolic band with as many holes and the same conductivity or Seebeck coefficient.", "The values without an axis are for grains of all orientations side by side. In so low a symmetry the axes are the conductivity's principal ones, which are found anew at each doping and temperature.", "While one sign of carrier conducts, the coefficient depends on how the relaxation time changes with energy, and not on its length. The second set of values has scattering in proportion to the density of states, which in doped crystals missed measurements by more, nearly always falling short, and sometimes had the wrong sign.", "Doping only moves the Fermi level in the static crystal's bands, which is crude at 10²¹ per cm³. Phonon drag and polarons are left out, and whether the crystal can be so doped or so heated isn't calculated.", "The remaining notes are on the crystal's structure and ground state.", "The gap in r²SCAN+rVV10 is typically 20 to 30% too narrow, by our tests."], "caution": "Some of these results are doubtful; see the notes after them.", "values": {"net_doping_per_cm3": [1e+18, 1e+19, 1e+20, 1e+21], "seebeck_coefficient_microvolt_per_K": {"300 K": [788, 589, 391, 193], "600 K": [847, 649, 451, 253], "900 K": [886, 688, 489, 291]}, "seebeck_coefficient_with_scattering_by_density_of_states_microvolt_per_K": {"300 K": [762, 564, 365, 167], "600 K": [841, 642, 444, 248], "900 K": [894, 696, 498, 302]}, "seebeck_coefficient_by_axis_microvolt_per_K": {"best conducting": {"300 K": [765, 566, 368, 167], "600 K": [null, null, null, null], "900 K": [null, null, null, null]}, "second": {"300 K": [null, null, null, null], "600 K": [null, null, null, 230], "900 K": [877, 679, 480, 285]}, "third": {"300 K": [800, 601, 403, 205], "600 K": [854, 656, 457, 259], "900 K": [888, 689, 491, 292]}}, "conductivity_over_relaxation_time_1e18_per_ohm_m_s": {"300 K": [0.002, 0.02, 0.2, 1.8], "600 K": [0.0012, 0.012, 0.12, 1.1], "900 K": [0.00087, 0.0087, 0.086, 0.83]}, "conductivity_over_relaxation_time_by_axis_1e18_per_ohm_m_s": {"best conducting": {"300 K": [0.0027, 0.027, 0.27, 2.3], "600 K": [null, null, null, null], "900 K": [null, null, null, null]}, "second": {"300 K": [null, null, null, null], "600 K": [0.0013, 0.013, 0.13, 1.2], "900 K": [0.00089, 0.0089, 0.088, 0.84]}, "third": {"300 K": [0.0015, 0.015, 0.15, 1.4], "600 K": [0.00093, 0.0093, 0.093, 0.88], "900 K": [0.00071, 0.0071, 0.071, 0.68]}}, "fermi_level_below_the_valence_band_top_eV": {"300 K": [-0.19, -0.13, -0.07, -0.01], "600 K": [-0.44, -0.32, -0.2, -0.07], "900 K": [-0.69, -0.51, -0.33, -0.15]}, "conductivity_mass_in_electron_masses": {"300 K": [14, 14, 14, 15], "600 K": [24, 24, 24, 26], "900 K": [32, 33, 33, 34]}, "seebeck_mass_in_electron_masses": {"300 K": [9.8, 9.8, 9.7, 9.0], "600 K": [7.8, 7.7, 7.7, 7.5], "900 K": [7.0, 7.0, 6.9, 6.8]}, "highest_power_factor_over_relaxation_time_1e10_W_per_m_K2_s": {"300 K": 6.8, "600 K": 7.0, "900 K": 7.1}, "doping_at_that_power_factor_per_cm3": {"300 K": 1e+21, "600 K": 1e+21, "900 K": 1e+21}, "seebeck_coefficient_at_that_power_factor_microvolt_per_K": {"300 K": 193, "600 K": 253, "900 K": 291}, "gap_of_these_bands_eV": 7.28}, "structure": {"cell": {"a": 6.716, "b": 8.848, "c": 6.809, "beta": 94.88}, "sites": [["H", "4e", 0.0672, 0.1327, 0.455], ["H", "4e", 0.1248, 0.1322, 0.0036], ["H", "4e", 0.3147, 0.0428, 0.9177], ["B", "4e", 0.1705, 0.6633, 0.9035], ["B", "4e", 0.3293, 0.0434, 0.2335], ["B", "4e", 0.4793, 0.7099, 0.7642], ["O", "4e", 0.0152, 0.7169, 1.0007], ["O", "4e", 0.183, 0.5132, 0.8604], ["O", "4e", 0.219, 0.0449, 0.0225], ["O", "4e", 0.3165, 0.7378, 0.3552], ["O", "4e", 0.3771, 0.1956, 0.2887], ["O", "4e", 0.497, 0.5587, 0.722]], "relaxed_in": "r²SCAN+rVV10", "starting_structure": "a measured one from the Crystallography Open Database"}, "ground_state": {"method": "r²SCAN+rVV10", "program": "dft", "energy_above_hull_meV_per_atom": 0, "magnetic_order": "none"}, "notes_on_the_results": {"notes": ["The holes are so heavy that they may hop rather than move in bands, which the calculation assumes.", "The bands have a gap of 7.28 eV, against a gap of 7.28 eV without spin–orbit coupling. Without spin–orbit coupling the ground state has a narrower gap, of 7.16 eV, but these bands' own was kept.", "Within 0.3 eV of their top, the valence bands have maxima at the zone-boundary point k = (0.5, 0.5, 0) (one valley, shared by 2 bands), at Γ (one valley, 0.05 eV lower), at Γ (one valley, 0.09 eV lower), at the zone-boundary point k = (0.5, 0.5, −0.5) (one valley, 0.09 eV lower) and further off at other points. Here k is in the reciprocal axes of the conventional cell. Valleys with a barrier of under 15 meV between them count as one. Where two bands cross, the interpolation can make the crossing look like a valley.", "The sums count the calculated bands' states within 1.2 eV of the band edges, with BoltzTraP2's limit on the Fermi function's argument (fd._FD_XMAX) set to 60. For the second set, our script finds the mean squared velocity at each energy in bins of 0.005 meV, on up to eight randomly shifted k-meshes.", "BoltzTraP2 interpolated the bands from 354 k-points that symmetry leaves distinct, and misses further points near the edges by about 1 meV. The crystal's lattice planes lie up to 8.8 Å apart, so each k-point near a band edge was put on a line of 12 across the zone, at right angles to those planes. As a check, the sums were repeated with lines of half as many, and with a Fourier series that is smoother from one line to the next, each time with other random shifts. That changes the given tables of Seebeck coefficients and conductivities by 4% or less, with a coefficient's size taken as at least 86 μV/K and at most 500. Any that it changes by over 5%, or doesn't give, is null, as is an axis's coefficient wherever its conductivity is. So is any mass or power factor that rests on one, or itself changes by over 10%, or whose best doping isn't settled.", "The highest power factor is sought among the dopings of 10¹⁷ to 10²¹ per cm³ that give the coefficient the carriers' own sign, and leave the Fermi level within 0.5 eV of the gap. At 300, 600 and 900 K it is still rising at one of those limits.", "The remaining notes are on the crystal's structure and ground state.", "Its volume ends 5% smaller than in the measured structure from which it began. The calculation leaves out thermal and zero-point expansion."]}, "run_times": {"this_property": ["r²SCAN single point (48 atoms, 24 k-points): 20 s on 4 vCPUs (AMD EPYC).", "r²SCAN single point (48 atoms, 96 k-points): 14 s on 16 vCPUs (AMD EPYC).", "r²SCAN single point with band energies, 2 runs (48 atoms, 24 k-points): 9 s (bands at 22 k-points) and 16 s (bands at 69 k-points) on 16 vCPUs (AMD EPYC).", "r²SCAN+SOC single point with band energies, 3 runs (48 atoms, 24 k-points): from 23 s (bands at 40 k-points) to 85 s (bands at 80 k-points) on 16 vCPUs, summing to 2.7 min.", "r²SCAN+SOC single point with band energies, 2 runs (48 atoms, 24 k-points, bands at 122 k-points): 3.1 min each on 16 vCPUs (Intel Xeon).", "BoltzTraP2, band interpolation and Boltzmann transport, 3 runs (48 atoms, 27 bands): from 28 s (354 irreducible k-points) to 29 s (242 irreducible k-points) on 4 vCPUs (AMD EPYC), summing to 86 s.", "BoltzTraP2, band interpolation and search for valleys (48 atoms, 27 bands, 116 irreducible k-points): 4 s on 4 vCPUs (AMD EPYC).", "Together these used 2.7 vCPU-hours."]}}